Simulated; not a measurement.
{"formula": "RbKLiAs", "space_group": "R3m", "property": "relaxed structure and formation energy", "method": {"name": "r²SCAN+rVV10", "program": "dft"}, "notes": ["A learned potential took the relaxation's first steps, and DFT finished it. No distortion of lower symmetry was looked for, except any that an order of spins or orbitals brings, so the crystal may be unstable against one.", "The hull is built from a list of measured and predicted phases of these elements, in the same method. Most of those were relaxed by a learned potential and then loosely by DFT, which in a few left the potential's cell as it was.", "The formation energy is relative to bcc Rb, bcc K, bcc Li and grey As.", "Our list of phases has no other structure of this formula, so none was compared."], "caution": "Some of these results are doubtful; see the notes after them.", "values": {"formation_energy_eV_per_atom": -0.498, "energy_above_hull_meV_per_atom": 83, "cohesive_energy_eV_per_atom": 2.11, "band_gap_eV": 0.59, "gap_is_direct": true, "least_direct_gap_eV": 0.59, "density_g_per_cm3": 2.71, "volume_Å3_per_atom": 31.62, "magnetic_order": "none", "dimensions_of_bonding": 3, "is_polar": true, "nearest_neighbours_Å": {"Li–As": 2.83, "K–Li": 3.28, "Rb–As": 3.48}, "neighbours": {"Rb": "4 As (3 at 3.48 and 1 at 4.03 Å), 3 Li at 3.49 Å and 4 K (1 at 3.69 and 3 at 3.70 Å)", "K": "3 Li at 3.28 Å, 3 As at 3.28 Å and 4 Rb (1 at 3.69 and 3 at 3.70 Å)", "Li": "3 As at 2.83 Å and 3 K at 3.28 Å [LiAs₃ trigonal plane]", "As": "3 Li at 2.83 Å, 3 K at 3.28 Å and 4 Rb (3 at 3.48 and 1 at 4.03 Å)"}, "lowest_mixture_of_other_formulas": [{"formula": "RbK2As", "space_group": "Fm-3m", "share_of_atoms": 0.5, "formation_energy_eV_per_atom": -0.459, "structure_is_by_analogy": true}, {"formula": "RbLi2As", "space_group": "Pmmn", "share_of_atoms": 0.5, "formation_energy_eV_per_atom": -0.704, "structure_is_by_analogy": true}], "energy_above_that_mixture_meV_per_atom": 83}, "structure": {"cell": {"a": 4.908, "c": 18.186}, "sites": [["Rb", "3a", 0, 0, 0], ["K", "3a", 0, 0, 0.2028], ["Li", "3a", 0, 0, 0.4451], ["As", "3a", 0, 0, 0.7782]], "relaxed_in": "r²SCAN+rVV10", "before_relaxation": {"source": "a calculated one from the Alexandria database", "space_group": "R3m", "cell": {"a": 4.862, "c": 21.888}, "sites": [["Rb", "3a", 0, 0, 0], ["K", "3a", 0, 0, 0.1768], ["Li", "3a", 0, 0, 0.4291], ["As", "3a", 0, 0, 0.7625]]}}, "notes_on_the_results": {"notes": ["With a gap as narrow as this crystal's, r²SCAN+rVV10 can put the wrong valley lowest, as it does in Ge.", "The crystal's relaxation moved far from the starting structure.", "Through its 3 As, Li shares corners with 6 Li (Li–As–Li 120°). That count leaves out Rb and K.", "No moments survive from a start with parallel spins.", "The band gap is direct, at Γ.", "At its size, the gap in r²SCAN+rVV10 is typically 20 to 40% too narrow, by our tests, and can be under half the real one."], "on_the_method": {"known_error": "On compounds with a large volume per atom in our tests, it missed measured formation enthalpies by 0.06 eV per atom and volumes by 1.7% on average. Its competing phases and elements may have used any of our builds. Put on one zero, their energies agreed within 0.13 meV per atom in nine of ten, but about one magnetic run in fifty ended in another state."}}, "run_times": {"relaxation_and_ground_state": ["The learned potential PET-MAD, first guess at the structure, which DFT may not use (4 atoms): 10 s on 4 vCPUs (AMD EPYC).", "r²SCAN+rVV10 single point, 2 runs (4 atoms): 9 s (108 k-points, spin-polarised) and 11 s (320 k-points) on 4 vCPUs (Intel Xeon).", "r²SCAN+rVV10 relaxation, 2 runs (4 atoms, 196 k-points): 17 s (9 steps) and 17 s (2 steps) on 4 vCPUs (Intel Xeon).", "r²SCAN+rVV10 single point with band energies, 2 runs (4 atoms, 196 k-points): 7 s (bands at 3 k-points) and 17 s (bands at 151 k-points) on 4 vCPUs (Intel Xeon).", "Together these used 5.9 vCPU-minutes."]}}